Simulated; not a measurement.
{"formula": "Li2NpBr6", "space_group": "P-31m", "property": "band gap", "method": {"name": "HSE06, without phonons or spin–orbit coupling", "program": "dft", "known_error": "We have no test on such magnets, and in our tests on four magnetic dioxides of actinides HSE06 missed the measured gap by 0.3 eV on average."}, "notes": ["Spin–orbit coupling, which is left out, splits a partly filled f shell, and may change this gap markedly.", "The remaining notes are on the crystal's structure and ground state.", "A partly filled 5f shell has several states in r²SCAN, and a calculation can end in one that is up to 0.1 eV per atom above the lowest, with another gap and another ranking of the magnetic orders.", "The ground state's moments on neptunium are the spins alone, without the orbital moments that spin–orbit coupling brings. The real moments on neptunium, and their order, may be quite different, or they may vanish.", "r²SCAN puts the filled 5f levels of neptunium too high and the empty ones too low, so the real gap may be much wider than r²SCAN's, as it was by 1.5 to 2 eV in our tests of three dioxides.", "r²SCAN+rVV10 can choose the wrong magnetic order, or give one to a crystal that really has none."], "caution": "Some of these results are doubtful; see the notes after them.", "values": {"band_gap_eV": 3.0, "gap_type": "direct", "valence_top_at": "A", "conduction_bottom_at": "A", "least_direct_gap_eV": 3.0, "band_gap_with_spin_orbit_eV": null}, "structure": {"cell": {"a": 6.791, "c": 6.341}, "sites": [["Li", "2c", "1/3", "2/3", 0], ["Np", "1a", 0, 0, 0], ["Br", "6k", 0.336, 0, 0.2469]], "relaxed_in": "r²SCAN+rVV10", "starting_structure": "a calculated one, made by putting other elements into a structure from the Materials Project or the Crystallography Open Database and relaxing it with the learned potential PET-OMat"}, "ground_state": {"method": "r²SCAN+rVV10", "program": "dft", "energy_above_hull_meV_per_atom": 22, "band_gap_eV": 1.25, "band_gap_with_spin_orbit_eV": 1.11, "magnetic_order": "ferromagnetic", "kind_of_order_is_decided_in_this_method": false}, "notes_on_the_results": {"notes": ["Both edges belong to the majority spin.", "HSE06's state is the lower of two that were found with the d or f orbitals filled differently, by 17 meV per atom.", "HSE06 with spin–orbit coupling isn't set up here for magnets. The change that the coupling makes in r²SCAN+rVV10 would leave a gap of 2.87 eV, but what it does to this partly filled shell there needn't hold in HSE06.", "The remaining notes are on the crystal's structure and ground state.", "The crystal lies 22 meV per atom above another structure of this formula, one built by analogy with a form of Li₂UBr₆, in space group P-31c.", "The magnetic order is undecided, since the lowest states are too close to rank with confidence.", "The gap depends on the order: in r²SCAN+rVV10 and on the same k-points, another state, with opposed spins and no net moment, has a gap that is 0.10 eV wider."]}, "run_times": {"this_property": ["HSE06 single point with band energies, 2 runs (9 atoms, 36 k-points, bands at 4 k-points, spin-polarised): 1.8 to 2.0 min each on 16 vCPUs.", "PBEsol+U single point, 2 runs (9 atoms, 12 k-points, spin-polarised): 5 to 31 s each on 4 vCPUs.", "PBEsol+U search for the lowest filling of the orbitals (9 atoms, 12 k-points, spin-polarised, light settings): 43 s on 4 vCPUs (AMD EPYC).", "Together these used 66 vCPU-minutes."]}}